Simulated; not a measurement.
{"formula": "Mg2SnGeN4", "space_group": "Pmn2_1", "property": "Bader charges", "method": {"name": "r²SCAN, with Bader's analysis of the density", "program": "our DFT code", "known_error": "In our tests on over 100 crystals, our DFT code's and VASP's mean charges of an element differed by 0.01 e in the median, and by about 0.3 e at most, in perchlorates, where our DFT code's match a calculation with all the electrons."}, "notes": ["A Bader charge is not an oxidation state: in a salt it's usually smaller, and in an alloy it also counts how the atoms share the space.", "Our own script averages the atoms' charges, and gives any maximum of the density on a bond between two like atoms of a non-metal or metalloid to those atoms.", "The values leave out spin–orbit coupling.", "The remaining notes are on the crystal's structure and ground state.", "The gap in r²SCAN is typically 20 to 30% too narrow, by our tests."], "values": {"mean_charges_e": {"Mg": 1.7, "Sn": 1.99, "Ge": 2.05, "N": -1.86}, "mean_basin_volumes_Å3": {"Mg": 5.3, "Sn": 14.0, "Ge": 9.0, "N": 17.1}}, "structure": {"cell": {"a": 6.532, "b": 5.856, "c": 5.329}, "sites": [["Mg", "4b", 0.249, 0.1658, 0], ["Sn", "2a", 0, 0.3461, 0.4961], ["Ge", "2a", 0, 0.6665, 0.9935], ["N", "2a", 0, 0.364, 0.1067], ["N", "2a", 0, 0.6693, 0.6445], ["N", "4b", 0.2337, 0.824, 0.1064]], "relaxed_in": "r²SCAN", "starting_structure": "a calculated one from the Alexandria database"}, "ground_state": {"method": "r²SCAN", "program": "our DFT code", "energy_above_hull_meV_per_atom": 19, "magnetic_order": "none"}, "run_times": {"this_property": ["Our DFT code, r²SCAN single point with Bader charges (16 atoms, 200 k-points): 43 s on 4 vCPUs (Intel Xeon)."]}}